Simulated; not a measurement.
{"formula": "AlPSe4", "space_group": "P-42c", "property": "band gap under pressure", "method": {"name": "r²SCAN+rVV10, from cells of slightly less and more volume with the shape and atoms relaxed, at 0 K", "program": "dft", "known_error": "In our tests of r²SCAN on nine mostly stiff crystals without moments, the gap's dE/d ln V was on average 1.0 eV from the measured one and its dE/dP 7 meV per GPa, though a soft crystal's error per GPa can be many times that."}, "notes": ["Its molecules, chains or layers are only weakly bound to one another, so the modulus, and any slope per GPa, is rough.", "The remaining notes are on the crystal's structure and ground state.", "The gap in r²SCAN+rVV10 is typically 20 to 30% too narrow, by our tests."], "structure": {"cell": {"a": 6.046, "c": 9.042}, "sites": [["Al", "2a", 0, 0, 0.25], ["P", "2b", 0.5, 0, 0.25], ["Se", "8n", 0.2048, 0.271, 0.6134]], "relaxed_in": "r²SCAN+rVV10", "starting_structure": "a guess, made by putting other elements into another crystal's structure, and relaxing or resizing it with learned potentials"}, "values": {"gap_slope_with_pressure_meV_per_GPa": -186, "gap_slope_with_log_volume_eV": 3.21, "least_direct_gap_slope_with_log_volume_eV": 4.97, "hydrostatic_bulk_modulus_GPa": 17.2}, "ground_state": {"method": "r²SCAN+rVV10", "program": "dft", "energy_above_hull_meV_per_atom": 0, "band_gap_eV": 1.79, "magnetic_order": "none"}, "notes_on_the_results": {"notes": ["With 2% less and more volume (steps of 0.02 in ln V), and the shape and atoms relaxed, the pressure changes by +0.36 and −0.33 GPa, which is a bulk modulus of 17.2 GPa. Each 1% of volume changes a by 0.14% and c by 0.72%.", "The r²SCAN+rVV10 gap changes by −66 meV when squeezed and by +63 meV when stretched, so dE/d ln V is 3.21 eV and dE/dP is −185.9 meV per GPa.", "The least direct gap changes by −102 meV when squeezed and by +97 meV when stretched, so its dE/d ln V is 4.97 eV and its dE/dP is −288.3 meV per GPa."]}, "run_times": {"this_property": ["r²SCAN+rVV10 relaxation in a fixed cell, 5 runs (12 atoms, 108 k-points): from 13 s (1 step) to 29 s (4 steps) on 16 vCPUs (AMD EPYC), summing to 1.7 min.", "r²SCAN+rVV10 single point with band energies, 3 runs (12 atoms, 36 k-points, bands at 15 k-points): 17 to 19 s each on 4 vCPUs (AMD EPYC), summing to 54 s.", "Together these used 30 vCPU-minutes."]}}